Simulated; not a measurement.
{"formula": "ZrCr2", "space_group": "I4_1/amd", "property": "phonon-limited electrical resistivity", "method": {"name": "An attempt at harmonic phonons and their coupling to each spin's electrons by linear response in PBEsol, without spin–orbit coupling", "program": "dft", "known_error": "It leaves out magnons and disorder of the spins, and in our tests it gave 0.24 to 0.79 times the measured resistivities of seven magnets that are ordered at 300 K, and Fe's current a polarisation of 21%, against 77% measured in a film (arXiv:2412.20531)."}, "notes": ["It's in PBEsol since we don't run r²SCAN's linear response on magnets.", "The remaining notes are on the crystal's structure and ground state.", "r²SCAN puts the magnetic metals Cr, Fe and Co too low in energy beside many of their compounds, so one that has been made can seem unstable, most of all where that element is among its competing phases.", "r²SCAN can give a metal moments that are too large, or that the real one lacks, and can choose the wrong order.", "r²SCAN's large moments on Cr made several metals' volumes over 5% too large in our tests."], "caution": "The crystal's structure or ground state is in some doubt; see the notes after the results.", "values": {"resistivity_300K_microohm_cm": null}, "structure": {"origin_choice": 2, "cell": {"a": 5.372, "c": 6.942}, "sites": [["Zr", "4a", 0, 0.75, 0.125], ["Cr", "8d", 0, 0, 0.5]], "relaxed_in": "r²SCAN", "starting_structure": "a measured one from the Crystallography Open Database"}, "ground_state": {"method": "r²SCAN", "program": "dft", "energy_above_hull_meV_per_atom": 119, "magnetic_order": "antiferromagnetic"}, "notes_on_the_results": {"notes": ["No value is given. PBEsol loses its moments, so the response would be of another state than the ground state's. Either state may be the real one.", "The remaining notes are on the crystal's structure and ground state.", "Its volume ends 7% larger than in the measured structure from which it began, which is beyond the usual error.", "The crystal's relaxation began in space group Fd-3m with 6 atoms in the primitive cell, and didn't keep that symmetry."]}, "run_times": {"this_property": ["PBEsol single point, 3 runs (6 atoms): from 5 s (1,024 k-points) to 53 s (1,024 k-points, spin-polarised) on 4 vCPUs (Intel Xeon), summing to 65 s.", "PBEsol relaxation, 2 runs (6 atoms): 8 s (7×7×7 k-mesh, 6 steps) and 8 s (432 k-points, 5 steps) on 4 vCPUs (Intel Xeon).", "Together these used 5.4 vCPU-minutes."]}}